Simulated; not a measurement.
{"material": "amorphous Si₄₀Ge₂₁Te₃₉", "nominal_atomic_percent": {"Ge": 21.0, "Si": 40.0, "Te": 39.0}, "how_its_cells_were_made": "A learned potential (a NEP) cooled 6 melts of about 100 atoms (starting temperature 1200 K) at 0.7 K/ps, under 0.3 GPa, and another, PET-MAD, annealed them. VASP, in r²SCAN+rVV10 without spin, then relaxed each glass's atoms and volume at 0 K. The melts were cooled under a load, which was chosen to bring six trial glasses near their measured densities. So fast a quench leaves more disorder than a real glass has, and the composition may really crystallise or unmix.", "cell": "Number 3 of 6. One cell's values scatter about the glass's.", "atoms_in_the_cell": {"Ge": 21, "Si": 40, "Te": 39}, "structure": {"method": "A learned potential's quench, last relaxed in r²SCAN+rVV10 by our DFT code.", "cubic_cell_side_angstrom": 14.177, "positions_angstrom": {"Ge": [[11.03, 4.1, 11.99], [13.53, 0.69, 11.2], [5.66, 4.65, 4.29], [14.1, 4.33, 3.15], [3.94, 7.37, 8.69], [3.46, 3.67, 7.79], [4.61, 1.58, 7.2], [8.52, 5.4, 2.22], [5.85, 4.53, 10.31], [1.64, 9.24, 0.57], [8.03, 8.0, 8.58], [8.03, 0.68, 12.34], [7.74, 9.0, 5.1], [11.94, 4.67, 1.78], [9.06, 6.53, 10.41], [4.75, 1.54, 2.5], [2.11, 14.0, 0.79], [2.44, 11.51, 1.52], [11.89, 6.56, 12.47], [13.01, 13.08, 3.02], [11.84, 1.02, 0.35]], "Si": [[4.0, 3.32, 11.34], [5.83, 12.19, 6.34], [11.66, 9.55, 4.95], [4.79, 11.44, 1.2], [7.53, 12.62, 13.0], [5.07, 12.43, 8.51], [4.26, 11.32, 11.61], [8.19, 7.03, 6.39], [9.64, 10.34, 5.85], [0.45, 12.15, 4.71], [3.49, 7.27, 11.11], [4.01, 0.25, 13.34], [2.83, 2.11, 3.79], [5.78, 8.99, 8.44], [9.46, 12.53, 4.88], [5.09, 5.34, 8.2], [5.24, 12.5, 13.37], [6.76, 1.58, 5.95], [7.74, 13.58, 6.19], [7.49, 0.85, 9.9], [5.15, 2.0, 0.21], [8.05, 9.42, 2.77], [7.48, 2.32, 14.16], [6.56, 2.46, 3.77], [10.35, 6.09, 6.35], [13.83, 7.83, 11.83], [2.28, 12.01, 10.51], [5.75, 9.85, 6.17], [3.25, 4.39, 4.23], [5.25, 0.45, 9.26], [6.63, 5.29, 6.43], [9.29, 11.44, 2.74], [7.93, 3.39, 6.94], [0.16, 11.05, 10.88], [3.96, 1.01, 11.15], [2.59, 11.42, 3.95], [2.11, 4.78, 6.21], [4.21, 12.89, 4.78], [3.09, 0.61, 5.59], [5.85, 10.8, 9.97]], "Te": [[3.7, 3.95, 13.77], [11.46, 14.03, 5.05], [11.41, 6.3, 8.75], [10.12, 3.64, 5.74], [14.16, 8.91, 9.58], [12.25, 3.73, 9.47], [2.03, 5.85, 2.59], [3.61, 9.22, 12.82], [9.67, 7.84, 1.78], [5.88, 6.65, 11.87], [12.69, 12.62, 9.93], [11.78, 10.63, 2.61], [13.71, 10.08, 13.18], [13.79, 10.22, 6.11], [3.78, 9.24, 4.62], [0.75, 1.91, 2.44], [1.83, 7.1, 7.13], [10.0, 9.77, 8.27], [13.96, 3.94, 5.83], [9.51, 12.47, 0.43], [10.08, 8.39, 12.01], [8.12, 11.15, 11.05], [13.05, 3.35, 13.77], [8.54, 1.74, 2.31], [12.9, 6.95, 0.76], [0.81, 14.09, 6.35], [8.22, 3.35, 9.61], [1.81, 0.32, 9.98], [5.83, 13.22, 2.8], [2.85, 11.15, 8.21], [5.96, 6.38, 2.45], [6.41, 9.51, 0.89], [8.33, 4.62, 13.71], [13.99, 13.57, 13.56], [12.18, 7.07, 4.91], [2.0, 4.02, 9.94], [1.56, 6.3, 12.54], [10.6, 1.0, 12.06], [9.14, 13.86, 8.33]]}}, "density": {"method": "The volume that VASP's r²SCAN+rVV10 gave after the learned potential's quench.", "known_error": "It was about 4% under the measured density in 32 chalcogenide glasses and films.", "g_per_cm3": 4.44}, "thermal_conductivity": {"method": "Calculated by the harmonic theory of Allen and Feldman, in r²SCAN+rVV10 without spin, by our plane-wave PAW DFT code. That relaxed the cell's atoms again at its volume, to 0.003 eV/Å, and found its force constants by perturbation theory, at 300 eV and Γ. They were interpolated to 4×4×4 wavevectors, with the long-ranged forces of the Born charges. A mode's diffusivity sums its couplings to the others by the heat flux, and we gave that sum's delta function a Gaussian's standard deviation of 0.51 meV, which is four spacings of the lower half of the modes. The modes have Bose–Einstein statistics, and the structure is frozen at every temperature. Anharmonicity, the long free paths of sound waves, any electrons' heat and a film's interfaces are left out.", "known_error": "It usually reads low, and it failed its check on changes. For about 35 chalcogenide glasses and films at room temperature, it gave a median of about 0.75 of the measured value, and 0.6 to 1.15 for eight in ten. Most bulk selenides read about 0.7, as did Ge₂Sb₂Te₅, the best-measured film, while one laboratory's films and two Te-rich glasses mostly read high. It followed the changes among bulk Ge–Ga–Se glasses, but among like tellurides it did worse than assuming none. Other temperatures are unchecked, and many such glasses soften or crystallise below 600 K.", "at_300_k_w_per_m_k": 0.164, "along_x_y_and_z_at_300_k_w_per_m_k": [0.134, 0.188, 0.168], "by_temperature_w_per_m_k": {"100 K": 0.139, "150 K": 0.152, "200 K": 0.158, "250 K": 0.162, "300 K": 0.164, "400 K": 0.166, "500 K": 0.167, "600 K": 0.168}}, "dielectric_response": {"method": "Perturbation theory in r²SCAN+rVV10 by our DFT code, on one shifted k-point, with the ions' part from the harmonic modes at Γ. One soft mode can dominate that part in a cell.", "known_error": "These weren't checked against measurements, and defect levels in a quenched cell's gap can inflate them. In 99 chalcogenide cells the electronic constant was a median 6% above that of a method in VASP, and the static one 9%. In this cell, the program warned that the k-points may be too few for this response.", "electronic_dielectric_constant": 14.7, "static_dielectric_constant": 18.9, "mean_born_charges_e": {"Ge": 1.0, "Si": 0.71, "Te": -1.27}}, "run_times": ["r²SCAN+rVV10 relaxation, perturbation theory with a field and Allen–Feldman sums in our DFT code (100 atoms): 797 s on 16 vCPUs (AMD EPYC)."]}